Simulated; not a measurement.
{"formula": "Sc2Al", "space_group": "I4/mmm", "property": "relaxed structure and formation energy", "method": {"name": "r²SCAN", "program": "dft", "known_error": "On alloys and other crystals with few anions or none in our tests, it missed measured formation enthalpies by 0.05 eV per atom and volumes by 1.5% on average. Its competing phases and elements may have used any of our builds. Put on one zero, their energies agreed within 0.13 meV per atom in nine of ten, but about one magnetic run in fifty ended in another state."}, "notes": ["DFT took every step of the relaxation. No distortion of lower symmetry was looked for, except any that an order of spins or orbitals brings, so the crystal may be unstable against one.", "The hull is built from a list of measured and predicted phases of these elements, in the same method. Most of those were relaxed by a learned potential and then loosely by DFT, which in a few left the potential's cell as it was.", "In our tests the cohesive energies of 22 transition metals missed by 0.4 eV per atom on average, and a compound carries its elements' errors in proportion.", "The states at the Fermi level are averaged over about 0.1 eV.", "The formation energy is relative to hcp Sc (ferromagnetic in r²SCAN, unlike the real metal; the moments lower that metal by about 40 meV per Sc atom) and fcc Al."], "values": {"formation_energy_eV_per_atom": -0.312, "energy_above_hull_meV_per_atom": 64, "cohesive_energy_eV_per_atom": 4.19, "band_gap_eV": 0.0, "states_at_fermi_level_per_eV_per_atom": 0.94, "unenhanced_sommerfeld_coefficient_mJ_per_K2_per_mol_of_atoms": 2.21, "density_g_per_cm3": 3.04, "volume_Å3_per_atom": 21.25, "magnetic_order": "none", "dimensions_of_bonding": 3, "is_polar": false, "nearest_neighbours_Å": {"Sc–Al": 2.97}, "neighbours": {"Sc": "4 Al at 2.97 Å and 8 Sc (4 at 3.14 and 4 at 3.34 Å) [cuboctahedron]", "Al": "8 Sc at 2.97 Å and 4 Al at 3.14 Å [cuboctahedron]"}, "lowest_mixture_of_other_formulas": [{"formula": "Sc3Al", "space_group": "P6_3/mmc", "share_of_atoms": 0.667, "formation_energy_eV_per_atom": -0.295, "structure_is_from": "the Materials Project"}, {"formula": "ScAl", "space_group": "Pbam", "share_of_atoms": 0.333, "formation_energy_eV_per_atom": -0.479, "structure_is_from": "OQMD"}], "energy_above_that_mixture_meV_per_atom": 44, "lower_form_from_a_second_start": {"space_group": "I4/mmm", "cell": {"a": 3.393, "c": 11.096}, "sites": [["Sc", "4e", 0, 0, 0.3457], ["Al", "2a", 0, 0, 0]]}}, "structure": {"cell": {"a": 3.144, "c": 12.9}, "sites": [["Sc", "4e", 0, 0, 0.3468], ["Al", "2a", 0, 0, 0]], "relaxed_in": "r²SCAN", "before_relaxation": {"source": "a calculated one from the Alexandria database", "space_group": "I4/mmm", "cell": {"a": 3.169, "c": 12.682}, "sites": [["Sc", "4e", 0, 0, 0.346], ["Al", "2a", 0, 0, 0]]}}, "notes_on_the_results": {"notes": ["Started from a learned potential's guess instead, DFT relaxes the crystal into another form, with space group I4/mmm and 21.29 Å³ per atom, which is 10 meV per atom lower. That form is antiferromagnetic, with moments of up to 0.41 μB within atomic spheres.", "Neighbours in that form: Sc has 4 Al at 2.95 Å and 9 Sc (4 at 3.20, 4 at 3.39 and 1 at 3.42 Å). Al has 8 Sc at 2.95 Å [cube]. The shortest Al–Al distance is 3.39 Å.", "The other values and the later notes are of the crystal, and not of that form.", "The crystal lies 64 meV per atom above another structure of this formula, one from the Materials Project in space group P6_3/mmc. That structure has a formation energy of −0.376 eV per atom and 21.3 Å³ per atom, and is listed with 6 atoms in its primitive cell. On its own mesh of k-points, that structure's gap is zero in r²SCAN. The Materials Project or the COD lists a sample in that space group.", "No lower state came from starting with parallel or opposed spins."]}, "run_times": {"relaxation_and_ground_state": ["The learned potential PET-MAD, first guess at the structure, which DFT may not use (3 atoms): 10 s on 4 vCPUs (AMD EPYC).", "r²SCAN single point, 25 runs: from 4 s to 15 s (both of those: 6 atoms, 256 k-points, spin-polarised, light settings) on 4 vCPUs, summing to 3.0 min.", "r²SCAN single point (6 atoms, 1,600 k-points, spin-polarised): 12 s on 16 vCPUs (Intel Xeon).", "r²SCAN relaxation, 3 runs (3 atoms): from 6 s (243 k-points, 4 steps) to 18 s (576 k-points, spin-polarised, 5 steps) on 4 vCPUs (Intel Xeon), summing to 32 s.", "r²SCAN relaxation, 3 runs (5 steps): from 6 s (3 atoms, 3,087 k-points) to 11 s (3 atoms, 3,200 k-points, spin-polarised) on 16 vCPUs (Intel Xeon), summing to 24 s.", "r²SCAN single point (3 atoms, 512 k-points, spin-polarised, light settings): 31 s on 4 vCPUs (Intel Xeon).", "r²SCAN single point with band energies (3 atoms, 675 k-points, bands at 283 k-points): 8 s on 4 vCPUs (Intel Xeon).", "Together these used 27 vCPU-minutes."]}}